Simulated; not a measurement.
{"formula": "RbNaSO4", "space_group": "P31c", "property": "spin–orbit splittings at the band edges", "method": {"name": "r²SCAN with spin–orbit coupling", "program": "dft", "known_error": "In our tests on 11 semiconductors with no atom heavier than tellurium, r²SCAN's split-off energies were typically 5% under the measured ones (in Carrier and Wei, arXiv:cond-mat/0403409), while its gaps are usually too narrow, and its spin splittings have had only one test against measurement (Sakano et al., arXiv:1205.3005)."}, "notes": ["The bands, and so the gap, were made self-consistent with spin–orbit coupling, with no atom moved.", "The remaining notes are on the crystal's structure and ground state.", "The gap in r²SCAN is typically 20 to 30% too narrow, by our tests."], "structure": {"cell": {"a": 5.479, "c": 9.184}, "sites": [["Rb", "2a", 0, 0, 0], ["Na", "2b", "1/3", "2/3", 0.2035], ["S", "2b", "1/3", "2/3", 0.8014], ["O", "2b", "1/3", "2/3", 0.963], ["O", "6c", 0.1012, 0.3924, 0.7486]], "relaxed_in": "r²SCAN", "starting_structure": "a calculated one, made by putting other elements into a structure from the Materials Project or the Crystallography Open Database and relaxing it with the learned potential PET-OMat"}, "values": {"r²SCAN_gap_without_the_coupling_eV": 5.38, "r²SCAN_gap_with_the_coupling_eV": 5.38, "valence_top_at": "Γ", "conduction_bottom_at": "Γ", "valence_spin_splitting_meV": 0, "valence_spin_splitting_coefficient_α_eV_Å": "under 0.05", "conduction_spin_splitting_meV": 0, "conduction_spin_splitting_coefficient_α_eV_Å": "under 0.05"}, "ground_state": {"method": "r²SCAN", "program": "dft", "energy_above_hull_meV_per_atom": 24, "magnetic_order": "none"}, "notes_on_the_results": {"notes": ["Without the coupling, neither edge is a threefold level that lies clear of the other bands, so no split-off energy is given.", "Spins at the valence edge: the band's two branches lie within 1 meV of each other. Near Γ they have no splitting that is linear in k, or one with a coefficient under 0.05 eV Å.", "Spins at the conduction edge: the band's two branches lie within 1 meV of each other. Near Γ they have no splitting that is linear in k, or one with a coefficient under 0.05 eV Å.", "The remaining notes are on the crystal's structure and ground state.", "Another structure of this formula, one from Alexandria in space group P2_1/m, lies 11 meV per atom below the crystal."]}, "run_times": {"this_property": ["r²SCAN+SOC single point with band energies (14 atoms, 48 k-points, with a search for the band edges over many further k-points): 31 s on 16 vCPUs (Intel Xeon)."]}}